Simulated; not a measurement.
{"material": "amorphous SiO₂/largely crystalline HfO₂ with an oxide layer of 50% Ge and 50% In", "family": "dipole layers between amorphous silica and largely crystalline hafnia", "design": {"dopant": "In", "codopant": "Ge", "share": 50}, "added_cations_1e14_per_cm2": {"Ge": 3.63, "In": 3.63}, "method": "Learned potentials made this structure. NEP89 quenched the two films, and PET-MAD relaxed them, and then, with every mass set to 25 u, melted the middle of the stack at 5000 K, held it at 3200 K for 4.5 ps, cooled it to 1400 K in 9 ps and then to 100 K, and relaxed it. r²SCAN at 500 eV (PAW, Γ point, dipole correction) then relaxed it for up to 12 steps, towards 0.12 eV/Å. Atoms tagged 0 stayed where the potentials put them, and those tagged 2 moved as one body. The undoped stacks' and crystalline oxides' values were calculated beforehand in the DFT code, with the same PAW files. A threshold shift is the vacuum step of a blank, which is the same stack with a layer of HfO₂, less this stack's.", "check_against_measurements": "This method missed its check: for six elements, differences between mean shifts were 0.32 V off, where 0.25 was allowed and predicting no change gives 0.44. That supports a large change's direction, and not its size. The other quantities are unchecked. No measured shift was compared for Ge. No measured shift was compared for In.", "limits": "There is no silicon channel, gate metal or fixed charge, and the layer was put at the interface by hand. The potentials have no explicit long-range electrostatics. PET-MAD's energies favour large dipoles more than r²SCAN's do, so it probably exaggerates differences between layers. The slab's free faces can set its gap. The melt's height is fixed by an assumed volume for each oxide, which the added thickness mostly repeats.", "note": "This is one small glass. Its step scatters from glass to glass by 0.6 to 1.2 V, depending on the layer, so only the mean of many is a prediction. A state's shares are as the DFT code divides it among the atoms, and another division would give other shares.", "zero_of_the_shifts": "The blank only adds HfO₂ to HfO₂, which should shift nothing, yet its vacuum step lies 0.26 ± 0.05 V from that of the stack with no layer, for an unknown cause. So the zero of these shifts is unsure by about that much, and those from the blank were mostly more negative than the measured ones. This layer's mean shift is negative from the blank and positive from the stack with no layer, so the calculation doesn't show which way it moves a threshold.", "threshold_shift_of_all_cells_V": {"mean": -0.031, "standard_error": 0.067, "cells": 126, "mean_from_the_stack_with_no_layer": 0.234}, "r2SCAN": {"vacuum_step_hafnia_less_silica_eV": 1.606, "slab_gap_eV": 1.959, "highest_filled_state_shares": {"O": 0.95, "Si": 0.0, "Hf": 0.05, "In": 0.0, "Ge": 0.0}, "lowest_empty_state_shares": {"O": 0.54, "Si": 0.45, "Hf": 0.0, "In": 0.0, "Ge": 0.01}, "threshold_shift_V": -3.034, "largest_force_left_eV_per_angstrom": 0.092, "dopants": {"Ge": {"effective_coordination_number": 4.2, "oxygen_bond_angstrom": 1.775, "share_of_its_oxygens_on_Si": 0.38, "share_of_its_oxygens_on_Hf": 0.5}, "In": {"effective_coordination_number": 4.37, "oxygen_bond_angstrom": 2.084, "share_of_its_oxygens_on_Si": 0.13, "share_of_its_oxygens_on_Hf": 0.73}}, "Si_O_Si_bridges": 40, "oxygens_on_one_Si": 14, "O_O_bonds": 0}, "structure_from_the_learned_potentials": {"cell_angstrom": [10.5, 10.5, 29.0], "elements": "O Si Si Si O O O Si O O O Si Si O Si O Si Si Si O Si O O Si O O O Si Si O O O O O Si O O Si O O Si O O O O Si O O Si O O O O Si O Si O O O Si Si O O Si O O O O O O O O O O O O O O O Hf O O O Hf O O O Hf O O Hf O Hf O O O O Hf O O O Hf O O Hf O O Hf Hf Hf O O O Hf O Hf O O O O O Hf Hf Hf Hf O O O Hf Hf O O Hf O O O Hf Hf Hf O Hf O O O O In In O In Ge O O O Ge O O O O O O In O Ge Ge O O", "tags": "0011110000011011100100011010011000111010011111001101010011111000110111101221211111121212122121112112222112212112212122121212211112221222112122211111111111111111111111", "positions_angstrom": [[3.377, 3.662, 5.877], [4.443, 4.417, 6.861], [7.147, 6.551, 9.053], [8.387, 2.962, 15.857], [6.187, 4.899, 12.949], [3.243, 6.6, 11.991], [4.053, 10.207, 8.326], [3.452, 9.07, 7.323], [10.32, 10.194, 5.691], [0.429, 7.787, 6.974], [9.6, 4.135, 7.189], [5.812, 10.252, 12.266], [4.921, 0.349, 9.517], [0.727, 4.237, 5.233], [6.45, 4.948, 14.587], [4.179, 1.838, 9.877], [2.288, 5.252, 11.99], [1.226, 7.245, 8.322], [0.24, 4.218, 8.307], [0.76, 5.758, 11.896], [5.361, 7.169, 6.805], [0.87, 9.965, 8.146], [9.397, 2.346, 5.2], [9.503, 8.426, 10.096], [0.695, 1.001, 10.172], [4.699, 8.564, 6.419], [8.687, 1.882, 9.964], [9.644, 3.925, 5.602], [10.428, 0.563, 8.821], [5.038, 9.918, 10.81], [9.081, 10.06, 9.455], [4.219, 6.012, 6.738], [7.773, 5.666, 7.833], [6.551, 6.678, 5.813], [3.299, 0.478, 13.18], [5.078, 5.271, 15.392], [10.133, 3.928, 9.725], [0.819, 9.331, 6.646], [7.342, 6.238, 14.924], [2.749, 7.837, 8.161], [1.814, 3.294, 6.08], [8.268, 7.62, 9.484], [3.36, 9.423, 12.675], [7.04, 3.567, 15.159], [7.26, 0.294, 11.584], [0.792, 1.329, 11.83], [6.019, 4.172, 6.468], [0.948, 5.666, 8.419], [7.759, 0.582, 10.097], [6.487, 0.646, 9.077], [9.992, 1.498, 7.567], [8.399, 6.213, 12.28], [1.41, 1.772, 5.67], [3.635, 3.308, 9.717], [2.364, 9.515, 6.195], [7.235, 5.285, 6.323], [2.567, 4.254, 13.168], [2.376, 1.362, 12.133], [0.431, 7.909, 9.567], [9.306, 3.13, 10.849], [7.282, 5.213, 11.795], [4.112, 3.984, 8.386], [5.928, 7.349, 8.333], [10.37, 1.303, 5.986], [6.637, 5.71, 10.343], [10.429, 2.707, 11.914], [1.483, 3.366, 7.678], [9.601, 8.57, 11.64], [6.083, 9.122, 13.364], [8.004, 3.793, 11.448], [2.792, 4.235, 10.636], [8.346, 4.826, 5.207], [1.182, 2.762, 15.989], [3.441, 5.275, 21.983], [10.44, 0.024, 21.979], [7.109, 0.045, 18.557], [6.939, 7.802, 21.792], [7.444, 4.012, 19.254], [9.051, 2.081, 14.627], [3.672, 2.16, 19.247], [5.194, 1.216, 20.242], [1.77, 1.292, 20.034], [1.839, 5.516, 16.219], [10.44, 3.801, 23.368], [5.29, 1.904, 17.884], [8.689, 2.507, 23.74], [8.716, 6.608, 20.105], [1.69, 1.138, 22.262], [4.438, 9.426, 18.705], [5.189, 7.76, 23.748], [3.441, 3.8, 23.365], [10.222, 10.404, 15.853], [5.192, 1.137, 22.262], [2.88, 0.943, 17.502], [10.296, 6.479, 17.702], [6.858, 6.429, 17.658], [3.439, 2.548, 21.779], [6.83, 2.147, 19.384], [8.658, 1.498, 20.15], [1.694, 4.947, 23.799], [3.44, 0.022, 21.976], [8.69, 6.393, 22.279], [1.689, 2.507, 23.733], [10.3, 4.065, 19.008], [3.52, 8.036, 19.646], [8.69, 10.204, 23.796], [10.441, 5.277, 21.987], [8.791, 0.013, 17.348], [10.439, 9.057, 23.375], [1.357, 10.181, 18.305], [9.922, 9.144, 18.552], [5.19, 2.506, 23.734], [10.433, 2.552, 21.781], [10.076, 7.064, 12.896], [5.191, 4.946, 23.798], [10.499, 7.466, 19.498], [10.431, 7.804, 21.793], [8.687, 7.761, 23.754], [3.643, 6.768, 18.046], [6.939, 2.55, 21.78], [5.086, 6.54, 20.174], [8.69, 1.14, 22.265], [0.608, 4.287, 17.208], [5.192, 6.389, 22.276], [6.942, 3.799, 23.367], [8.47, 9.648, 13.887], [1.789, 6.41, 20.095], [1.692, 8.9, 19.805], [5.541, 0.004, 17.403], [3.44, 9.055, 23.371], [6.942, 5.275, 21.984], [1.691, 10.202, 23.793], [10.431, 2.312, 19.71], [5.189, 10.202, 23.794], [1.687, 7.761, 23.746], [8.692, 4.948, 23.8], [8.611, 6.604, 16.428], [6.937, 5.814, 19.529], [6.94, 9.055, 23.374], [7.052, 0.329, 15.909], [1.69, 6.39, 22.276], [6.941, 0.022, 21.979], [3.438, 7.8, 21.791], [2.326, 3.589, 18.423], [9.968, 6.865, 14.909], [3.19, 4.548, 15.04], [4.988, 7.028, 16.499], [9.255, 4.336, 16.242], [3.337, 5.138, 19.372], [2.986, 7.836, 13.255], [0.115, 0.349, 12.89], [4.864, 0.932, 12.91], [3.423, 7.243, 14.832], [7.062, 9.319, 14.969], [2.674, 0.502, 14.664], [8.159, 8.567, 16.342], [3.937, 2.732, 15.513], [4.8, 3.773, 19.635], [8.223, 2.119, 17.24], [1.28, 8.006, 13.585], [1.331, 7.486, 15.751], [5.535, 8.896, 15.964], [9.589, 0.426, 14.336], [2.603, 1.754, 15.938], [10.437, 1.108, 18.119], [1.903, 8.863, 17.028]]}, "structure_after_r2SCAN": {"cell_angstrom": [10.5, 10.5, 29.0], "elements": "O Si Si Si O O O Si O O O Si Si O Si O Si Si Si O Si O O Si O O O Si Si O O O O O Si O O Si O O Si O O O O Si O O Si O O O O Si O Si O O O Si Si O O Si O O O O O O O O O O O O O O O Hf O O O Hf O O O Hf O O Hf O Hf O O O O Hf O O O Hf O O Hf O O Hf Hf Hf O O O Hf O Hf O O O O O Hf Hf Hf Hf O O O Hf Hf O O Hf O O O Hf Hf Hf O Hf O O O O In In O In Ge O O O Ge O O O O O O In O Ge Ge O O", "tags": "0011110000011011100100011010011000111010011111001101010011111000110111101221211111121212122121112112222112212112212122121212211112221222112122211111111111111111111111", "positions_angstrom": [[3.377, 3.662, 5.877], [4.443, 4.417, 6.861], [7.131, 6.532, 9.054], [8.327, 2.577, 15.66], [6.12, 4.696, 12.824], [2.998, 6.46, 11.801], [4.053, 10.207, 8.326], [3.452, 9.07, 7.323], [10.32, 10.194, 5.691], [0.429, 7.787, 6.974], [9.6, 4.135, 7.189], [5.834, 10.073, 12.219], [4.92, 0.354, 9.518], [0.727, 4.237, 5.233], [6.4, 4.614, 14.465], [4.145, 1.827, 9.841], [1.986, 5.165, 11.869], [1.226, 7.245, 8.322], [0.24, 4.218, 8.307], [0.474, 5.72, 11.83], [5.361, 7.169, 6.805], [0.87, 9.965, 8.146], [9.397, 2.346, 5.2], [9.483, 8.42, 10.039], [0.723, 0.981, 10.145], [4.699, 8.564, 6.419], [8.693, 1.868, 10.04], [9.644, 3.925, 5.602], [10.428, 0.563, 8.821], [5.055, 9.848, 10.746], [9.063, 10.068, 9.39], [4.219, 6.012, 6.738], [7.773, 5.666, 7.833], [6.551, 6.678, 5.813], [3.298, 0.205, 13.138], [5.028, 4.897, 15.272], [10.164, 3.857, 9.708], [0.819, 9.331, 6.646], [7.312, 5.88, 14.825], [2.749, 7.837, 8.161], [1.814, 3.294, 6.08], [8.245, 7.617, 9.44], [3.371, 9.173, 12.566], [6.989, 3.201, 14.944], [7.268, 0.199, 11.574], [0.82, 1.224, 11.823], [6.019, 4.172, 6.468], [0.948, 5.666, 8.419], [7.763, 0.572, 10.107], [6.486, 0.686, 9.092], [9.992, 1.498, 7.567], [8.168, 6.371, 12.236], [1.41, 1.772, 5.67], [3.53, 3.276, 9.666], [2.364, 9.515, 6.195], [7.235, 5.285, 6.323], [2.311, 4.125, 12.998], [2.402, 1.16, 12.123], [0.416, 7.912, 9.533], [9.38, 3.11, 10.896], [7.237, 5.196, 11.763], [4.112, 3.984, 8.386], [5.928, 7.349, 8.333], [10.37, 1.303, 5.986], [6.61, 5.62, 10.277], [10.507, 2.63, 11.925], [1.483, 3.366, 7.678], [9.592, 8.627, 11.554], [6.175, 8.862, 13.19], [8.144, 3.872, 11.49], [2.539, 4.142, 10.488], [8.346, 4.826, 5.207], [1.06, 2.337, 15.834], [3.43, 4.796, 21.804], [10.429, -0.455, 21.801], [7.07, -0.363, 18.346], [6.928, 7.323, 21.614], [7.383, 3.572, 19.06], [8.937, 1.688, 14.396], [3.651, 1.73, 19.121], [5.169, 0.759, 20.057], [1.766, 0.83, 19.864], [1.78, 5.104, 16.086], [10.43, 3.322, 23.19], [5.283, 1.503, 17.718], [8.678, 2.028, 23.561], [8.712, 6.146, 19.925], [1.679, 0.659, 22.084], [4.453, 8.975, 18.47], [5.178, 7.281, 23.569], [3.43, 3.321, 23.186], [10.188, 10.063, 15.71], [5.181, 0.658, 22.084], [2.879, 0.573, 17.355], [10.295, 6.062, 17.561], [6.823, 6.017, 17.534], [3.428, 2.07, 21.6], [6.818, 1.704, 19.24], [8.658, 1.043, 19.948], [1.683, 4.468, 23.62], [3.429, -0.457, 21.798], [8.679, 5.914, 22.101], [1.678, 2.028, 23.554], [10.188, 3.624, 18.828], [3.552, 7.614, 19.488], [8.68, 9.725, 23.618], [10.43, 4.798, 21.808], [8.793, -0.385, 17.235], [10.428, 8.578, 23.196], [1.364, 9.775, 18.174], [9.941, 8.727, 18.398], [5.179, 2.027, 23.556], [10.422, 2.074, 21.602], [9.866, 7.146, 12.937], [5.18, 4.467, 23.619], [10.493, 7.05, 19.384], [10.42, 7.325, 21.615], [8.677, 7.282, 23.576], [3.565, 6.359, 17.871], [6.928, 2.071, 21.601], [5.059, 6.102, 19.981], [8.679, 0.661, 22.086], [0.542, 3.872, 17.066], [5.182, 5.91, 22.097], [6.931, 3.32, 23.189], [8.628, 9.064, 13.81], [1.747, 5.955, 19.921], [1.716, 8.447, 19.624], [5.512, -0.379, 17.191], [3.429, 8.576, 23.193], [6.931, 4.796, 21.806], [1.68, 9.724, 23.614], [10.429, 1.891, 19.547], [5.178, 9.723, 23.615], [1.677, 7.282, 23.568], [8.681, 4.469, 23.622], [8.587, 6.184, 16.358], [6.918, 5.367, 19.406], [6.93, 8.576, 23.195], [7.067, -0.09, 15.682], [1.68, 5.911, 22.098], [6.93, -0.457, 21.801], [3.427, 7.321, 21.612], [2.226, 3.142, 18.27], [9.924, 6.536, 14.846], [3.123, 4.265, 14.814], [4.968, 6.642, 16.401], [9.193, 3.952, 16.055], [3.27, 4.709, 19.17], [2.854, 7.62, 13.151], [0.086, 0.184, 12.767], [4.867, 0.682, 12.929], [3.337, 6.843, 14.632], [7.094, 8.859, 14.84], [2.648, 0.135, 14.596], [8.137, 8.159, 16.254], [3.814, 2.429, 15.296], [4.727, 3.36, 19.473], [8.212, 1.707, 17.022], [1.178, 7.9, 13.545], [1.301, 7.082, 15.69], [5.522, 8.464, 15.743], [9.565, 0.059, 14.202], [2.534, 1.422, 15.832], [10.438, 0.692, 17.964], [1.936, 8.541, 16.829]]}, "run_times": ["melt and quench of 2 cells with the learned potential PET-MAD, 64 runs (166 atoms): 2,093 to 8,731 s each on 4 vCPUs (AMD EPYC, Intel Xeon).", "r²SCAN relaxation, 128 runs (166 atoms): 123 to 1,197 s each on 16 vCPUs (AMD EPYC, Intel Xeon).", "HSE06 single point, 4 runs (166 atoms): 577 to 977 s each on 16 vCPUs (AMD EPYC, Intel Xeon)."]}